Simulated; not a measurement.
{"reaction": "[CdEt2]2 → 2 CdEt2", "what": "Splitting the dimer of diethylcadmium, in the gas", "ligands": {"Et": "ethyl"}, "about": "Each species is calculated as one uncharged molecule in vacuum, in its lowest form found, whatever its form in a real solid, liquid or vapour. Molecules are chosen to fill series, and some have never been made.", "series": ["Splitting the dimer of MEt2, in the gas", "Splitting the dimer of CdZ2, in the gas"], "method": {"program": "The DFT code, in Gaussian basis sets, with all electrons and scalar relativity (X2C).", "structures": "Shapes, conformers and spins were searched with the learned potential OrbMol-v2. The lowest few of each spin were then relaxed in PBE0-D3(BJ), which also gave the harmonic vibrations. That used x2c-TZVPPall on C and H, and the energies' basis on other atoms.", "energies": "Single points on those structures, each with a search for lower electronic states, in x2c-TZVPPall (quadruple zeta from K on) with added diffuse functions, and with no counterpoise correction. Open shells are unrestricted, and so is a singlet where that lowers it. Each species has the spin that is lowest in ωB97M-V, which is the main method. ωB97M(2) is a double hybrid.", "CCSD(T)": "On restricted Hartree–Fock orbitals, in x2c-TZVPPall, plus MP2's change on going to x2c-QZVPPall with added diffuse functions. Hf to Hg instead have cc-pwCVTZ-PP and cc-pwCVQZ-PP, with core potentials. The valence is correlated, with any shells just under it, and the rest is frozen. It isn't extrapolated to a complete basis.", "thermal_terms": "An ideal gas at 1 bar, of rigid rotors with PBE0-D3(BJ)'s unscaled harmonic vibrations. The entropy of modes under about 100 cm⁻¹ is damped by Grimme's formula. Only one conformer counts, so entropies and free energies of floppy molecules are rough. All the methods share these terms, and the spin–orbit shift.", "charges_and_bond_orders": "Intrinsic charges and spin populations come from the DFT code's own form of intrinsic atomic orbitals, and bond orders are Wiberg–Mayer indices in similar orbitals.", "spin_orbit_coupling": "Its shift is that of self-consistent two-component PBE0, in a triple-zeta basis with spin–orbit core potentials on heavy atoms. A light degenerate radical has its first-order lowering instead, and a free F, Cl or Br atom has its hydride's shift plus that lowering (an atom's from the DFT code's built-in PBE atom)."}, "check_against_measurements": "This reaction counts as unchecked, as the check had too few cases like it. On 20 measured enthalpies of splitting dimers (halides of Li, Na, K, Al, Ga, In, Sn and Fe, and Al2Me6), ωB97M-V is off by a mean of 5 kJ/mol (3.1%), and passes the marks that were set beforehand.", "check_of_the_search": "Of 139 random reactions that were searched again, with 2.5 times the effort and other random starts, 0 of 263 species and 2 of 32 saddles came out over 4 kJ/mol lower. The largest fall in a barrier was 41 kJ/mol (13%). The reaction enthalpies moved by a mean of 0.1 kJ/mol (0.04%). That leaves out 1 whose repeat hadn't ended.", "products_less_reactants": {"enthalpy_at_298_K_kJ_per_mol": {"ωB97M-V": 30.9, "PBE0-D3(BJ)": 30.0, "r²SCAN-D4": 34.2, "ωB97M(2)": 29.7, "CCSD(T)": 33.3}, "agreement": "The 5 values agree on its sign. They span 4 kJ/mol, or 15% of ωB97M-V's.", "its_parts_kJ_per_mol": {"ωB97M-V electronic energy": 35.7, "spin–orbit shift": 0.0, "PBE0-D3(BJ) zero-point energy": -3.1, "heating to 298 K": -1.8}, "PBE0-D3(BJ)_entropy_at_298_K_J_per_mol_K": 186, "ωB97M-V_Gibbs_energy_at_1_bar_kJ_per_mol": {"298 K": -25, "500 K": -66, "700 K": -107}, "D3(BJ)_dispersion's_part_of_PBE0's_value_kJ_per_mol": 31.1}, "ceilings_on_the_rate": {"method": "A rough ceiling, as no path was searched: the equilibrium constant, times the rate at which the two products would rejoin if every collision of hard spheres 5 Å across did so, and at most kT/h. A barrier to rejoining, a change of spin or the need to line up makes the real rate lower, perhaps by powers of ten. It's the forward rate alone, in the high-pressure limit, so a small molecule at a reactor's pressure can be far slower, and a surface far faster. The rates aren't checked against measurements, and an error of 10 kJ/mol changes one 8-fold at 300 °C. The methods share their entropies, whose error can be tenfold too, and isn't in the spread.", "200 °C": "In every method it's at the cap that kT/h sets, 10^13.0 per s, so the energies don't limit it.", "300 °C": "In every method it's at the cap that kT/h sets, 10^13.1 per s, so the energies don't limit it.", "400 °C": "In every method it's at the cap that kT/h sets, 10^13.1 per s, so the energies don't limit it."}, "species": [{"species": "[CdEt2]2", "name": "diethylcadmium dimer", "formula": "C8H20Cd2", "spin": "singlet", "starts_relaxed": {"by the learned potential": 68, "by DFT, until clearly higher": 3}, "in_PBE0-D3(BJ)": {"bonds_to_the_centre": [{"ligand": "Et", "count": 4, "distances_Å": {"Cd–C": 2.136}, "bond_order": 0.54, "relaxed_force_constant_N_per_m": 177, "ligand's_intrinsic_charge_e": -0.54}], "angles_degrees": {"C–Cd–C": [176]}, "distance_between_the_centres_Å": 3.227, "bond_order_between_the_centres": 0.0, "centre's_charge_e": {"intrinsic": 1.07, "Bader": 0.7}, "dipole_moment_D": 0.06, "highest_filled_level_eV": -6.32, "orbital_gap_eV": 5.52, "zero_point_energy_kJ_per_mol": 677.3, "entropy_at_298_K_J_per_mol_K": 585, "strongest_harmonic_infrared_bands_[cm⁻¹,km/mol]": [[3019, 211], [3038, 66], [3071, 128], [3080, 85], [3103, 139]], "atoms_Å": "Cd 0.000 0.000 0.000; C -1.230 -2.867 -0.365; C -1.414 -1.554 0.386; H -1.345 -2.738 -1.445; H -1.971 -3.616 -0.064; H -0.245 -3.307 -0.194; H -1.374 -1.732 1.465; H -2.408 -1.143 0.187; C 2.169 1.629 -1.576; C 1.401 1.590 -0.261; H 2.757 0.720 -1.736; H 1.503 1.738 -2.436; H 2.874 2.466 -1.614; H 0.852 2.525 -0.119; H 2.099 1.519 0.579; Cd 0.895 -1.422 -2.755; C 2.746 -2.170 -0.352; C 2.461 -2.518 -1.809; H 3.021 -1.120 -0.226; H 3.569 -2.764 0.059; H 1.879 -2.356 0.289; H 2.206 -3.578 -1.899; H 3.363 -2.371 -2.411; C -2.076 -0.755 -3.459; C -0.644 -0.314 -3.737; H -2.248 -1.794 -3.750; H -2.329 -0.678 -2.399; H -2.803 -0.147 -4.007; H -0.512 0.738 -3.466; H -0.430 -0.374 -4.808"}}, {"species": "CdEt2", "name": "diethylcadmium", "formula": "C4H10Cd", "spin": "singlet", "starts_relaxed": {"by the learned potential": 32, "by DFT, until clearly higher": 3}, "in_PBE0-D3(BJ)": {"bonds_to_the_centre": [{"ligand": "Et", "count": 2, "distances_Å": {"Cd–C": 2.13}, "bond_order": 0.55, "relaxed_force_constant_N_per_m": 183, "ligand's_intrinsic_charge_e": -0.54}], "angles_degrees": {"C–Cd–C": [180]}, "centre's_charge_e": {"intrinsic": 1.08, "Bader": 0.71}, "dipole_moment_D": 0.15, "highest_filled_level_eV": -6.25, "orbital_gap_eV": 5.82, "zero_point_energy_kJ_per_mol": 337.1, "entropy_at_298_K_J_per_mol_K": 386, "strongest_harmonic_infrared_bands_[cm⁻¹,km/mol]": [[507, 42], [3019, 139], [3040, 45], [3079, 75], [3105, 90]], "atoms_Å": "Cd 0.000 0.000 0.000; C -2.400 -1.921 -0.397; C -0.985 -1.880 0.175; H -3.061 -1.203 0.095; H -2.417 -1.688 -1.464; H -2.859 -2.908 -0.280; H -0.357 -2.629 -0.317; H -0.998 -2.150 1.235; C 1.599 2.162 -1.545; C 0.987 1.879 -0.176; H 2.093 3.139 -1.578; H 2.350 1.418 -1.820; H 0.847 2.162 -2.338; H 0.265 2.659 0.084; H 1.759 1.915 0.598"}}], "notes_on_the_results": {"remarks": ["The lowest dimer found is a loose pair, with no bonded bridge."]}, "run_times": ["search over shapes, conformers and spins, with the learned potential OrbMol-v2, 2 runs (15 to 30 atoms): 60 to 757 s each on 4 vCPUs (AMD EPYC).", "PBE0-D3(BJ) relaxations and vibrations, in the DFT code (30 atoms): 567 s on 16 vCPUs (AMD EPYC).", "single points in four functionals, with PBE0's charges and bond orders, in the DFT code (30 atoms): 174 s on 16 vCPUs (AMD EPYC).", "PBE0-D3(BJ) relaxations and vibrations, in the DFT code (15 atoms): 146 s on 8 vCPUs (AMD EPYC).", "single points in four functionals, with PBE0's charges and bond orders, in the DFT code (15 atoms): 92 s on 8 vCPUs (AMD EPYC).", "PBE0 single points without and with spin–orbit coupling, in the DFT code (30 atoms): 59 s on 8 vCPUs (AMD EPYC).", "CCSD(T) in a triple-zeta basis, and MP2 in a quadruple-zeta one, in the DFT code (30 atoms): 59 s on one H200.", "PBE0 single points without and with spin–orbit coupling, in the DFT code (15 atoms): 16 s on 4 vCPUs (AMD EPYC).", "CCSD(T) in a triple-zeta basis, and MP2 in a quadruple-zeta one, in the DFT code (15 atoms): 106 s on 16 vCPUs (AMD EPYC)."]}